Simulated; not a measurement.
{"formula": "NaInTe2", "space_group": "I4/mcm", "property": "relaxed structure and ground state", "method": {"name": "BLYP", "program": "dft", "in_general": "The crystal is relaxed with density functional theory in a plane-wave PAW code, using BLYP, a GGA functional, with spin. DFT starts from a learned potential's guess (PET-MAD or PET-OMat) where that lies near the starting structure, and from the starting structure too where the guess goes far. A few collinear magnetic orders are tried wherever a moment survives, and the relaxation keeps the starting symmetry unless such an order lowers it. All this is at 0 K, for perfectly ordered crystals, without zero-point energy, spin–orbit coupling, a Hubbard U or long-range dispersion forces.", "caveats": ["Spin–orbit coupling, which is left out, may narrow this gap. In our tests on 257 tellurides, pooled over methods from PBE and r²SCAN to hybrids and G₀W₀, it took 0.2 eV off the gap in the median, and up to 0.6."]}, "values": {"volume_Å3_per_atom": 35.76, "density_g_per_cm3": 4.56, "formation_energy_eV_per_atom": -0.617, "band_gap_eV": 0.64, "least_direct_gap_eV": 0.74, "magnetic_order": "none"}, "structure": {"cell": {"a": 8.737, "c": 7.496}, "sites": [["Na", "4a", 0, 0, 0.25], ["In", "4b", 0, 0.5, 0.25], ["Te", "8h", 0.1787, 0.6787, 0]], "relaxed_in": "BLYP", "starting_structure": "a measured one from the Crystallography Open Database", "before_relaxation": {"space_group": "I4/mcm", "cell": {"a": 8.33, "c": 7.27}, "sites": [["Na", "4a", 0, 0, 0.25], ["In", "4b", 0, 0.5, 0.25], ["Te", "8h", 0.18, 0.68, 0]]}}, "measured": ["Measured at an unlisted temperature: a = 8.330 Å and c = 7.270 Å (Zeitschrift für Naturforschung B 27, 1308, 1972; COD 7222839). The relaxed volume is 13.4% larger. In the measured cell, the relaxed fractional coordinates put every atom within 0.02 Å of its measured place."], "notes_on_the_results": {"notes": ["Relaxed NaInTe₂: space group I4/mcm, 8 atoms in the primitive cell, 35.76 Å³ per atom, 4.56 g/cm³", "Neighbours: Na has 8 Te at 3.72 Å. In has 4 Te at 2.90 Å [InTe₄ tetrahedron, angles 99 to 115°]. Te has 2 In at 2.90 Å (81° apart) and 4 Na at 3.72 Å. The shortest Na–Na distance is 3.75 Å and In–In 3.75 Å.", "Formation energy: −0.617 eV per atom, from bcc Na (space group Im-3m), tetragonal In (space group I4/mmm) and trigonal Te (space group P3_121).", "Magnetism: no moments survive from a start with parallel spins.", "Band gap (BLYP): 0.64 eV, indirect, from a point near k = (0.22, 0.22, 0) to the zone-boundary point k = (1, 0, 0). The least direct gap is 0.74 eV, at the zone-boundary point k = (1, 0, 0). Spin–orbit coupling, which is left out, may narrow this gap. In our tests on 257 tellurides, pooled over methods from PBE and r²SCAN to hybrids and G₀W₀, it took 0.2 eV off the gap in the median, and up to 0.6. Here k is in the reciprocal axes of the conventional cell."]}, "run_times": {"this_calculation": ["BLYP single point (8 atoms, 32 k-points, spin-polarised): 7 s on 4 vCPUs (AMD EPYC).", "BLYP relaxation, 2 runs (8 atoms): 8 s (5×5×5 k-mesh, 4 steps) and 9 s (72 k-points, 6 steps) on 4 vCPUs (AMD EPYC).", "BLYP single point with band energies, 2 runs (8 atoms, 5×5×5 k-mesh): 5 s (bands at 10 k-points) and 8 s (bands at 52 k-points) on 4 vCPUs (AMD EPYC).", "Together these used 2.5 vCPU-minutes."]}}